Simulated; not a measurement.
{"formula": "Ba2CaPt7B2", "space_group": "R-3m", "property": "surface energy and work function", "of": {"face": "(0 0 0 1)", "terminations": ["Pt, with Ba at 0.57 Å beneath it as cut", "Ba, with 3 Pt at 1.91 Å beneath it as cut"]}, "method": {"name": "r²SCAN on a slab", "program": "dft", "known_error": "In our r²SCAN tests, work functions were 0.2 eV too low on average and up to 0.7 (37 faces of 16 crystals), and five elements' mean surface energies within 21% of measurement; compounds' are untested."}, "notes": ["The surface stress is rough: in our test on one face of a metal, it went from 0.8 to 1.9 N/m with the mesh and the thickness.", "The cut breaks 33.2 Ba–Pt (3.28 to 3.46 Å), 11.1 Ba–Ba (3.43 Å) and 11.1 Pt–Pt (2.95 Å) bonds per nm², for the two new faces together.", "The slab's two sides differ, so its energy and stress are their means, and any pair of numbers is in the order of the terminations.", "The slab is bare and stoichiometric. A learned potential (PET-OMat) chose its cut and starting positions, from which r²SCAN relaxed it, with its middle held. A reconstruction may have been missed, and no other thickness was tried.", "The values leave out spin–orbit coupling."], "values": {"mean_surface_energy_J_per_m2": 0.86, "work_function_eV": [2.89, 1.47], "mean_tensile_surface_stress_averaged_over_directions_N_per_m": 2.8, "outer_atoms_move_out_from_slab_middle_A": [{"Pt": -0.24}, {"Ba": 0.02}]}, "structure": {"cell": {"a": 5.596, "c": 23.697}, "sites": [["Ba", "6c", 0, 0, 0.1424], ["Ca", "3a", 0, 0, 0], ["Pt", "3b", 0, 0, 0.5], ["Pt", "18h", 0.1647, 0.8353, 0.3953], ["B", "6c", 0, 0, 0.3306]], "relaxed_in": "r²SCAN", "starting_structure": "a calculated one from the Open Quantum Materials Database", "slab": {"atoms": 24, "thickness_A": 15.8, "surface_cell": {"a": 5.6, "b": 5.6, "gamma": 120.0}}}, "ground_state": {"method": "r²SCAN", "program": "dft", "energy_above_hull_meV_per_atom": 0, "magnetic_order": "none"}, "notes_on_the_results": {"notes": ["Another cut of this face gives 0.84 J/m²."]}, "run_times": {"this_property": ["The learned potential PET-OMat, first guess at the structure, which DFT may not use (12 atoms): 11 s on 4 vCPUs (AMD EPYC).", "The learned potential PET-OMat, screening and relaxations of candidate slabs, 3 runs (at most 112 atoms): from 64 s (1 face) to 6.0 min (13 faces) on 16 vCPUs (AMD EPYC), summing to 8.3 min.", "r²SCAN relaxation in a fixed cell, 6 runs (cell with vacuum): from 34 s (24 atoms, 49 k-points, 6 steps) to 4.8 min (72 atoms, 20 k-points, 5 steps) on 16 vCPUs, summing to 13 min.", "r²SCAN single point, 11 runs: from 19 s (24 atoms, 100 k-points, cell with vacuum) to 6.3 min (72 atoms, 35 k-points, cell with vacuum) on 16 vCPUs, summing to 25 min.", "Together these used 12 vCPU-hours.", "These runs were for 6 cuts of its faces together."]}}